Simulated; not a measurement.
{"material": "amorphous Nb₀.₆Ta₀.₄O₂.₅ on Si", "family": "amorphous insulators on silicon, germanium and other cubic channels", "design": {"channel": "Si", "host": "Nb", "guest": "Ta", "share": 0.4, "nitrogen": 0}, "what": "one cell of amorphous Nb₀.₆Ta₀.₄O₂.₅", "formula": "Nb17Ta11O70", "method": "Quenched from the melt with the learned potential PET-MAD, which also gave the vibrations, and relaxed with its cell in r²SCAN (our DFT code). The gap with vibrations is from one snapshot, so its difference from the gap at rest is noisy. A gap is at Γ. It passes over one filled level for every 20 anions, and up to as many empty ones that are spread over fewer than ten atoms. Our DFT code is version 0.2.0, and VASP is version 6.6.1, in our patched build r10. PET-MAD gives forces in two ways, as the gradient of its energy and by a quicker direct prediction, which needn't agree with it. This cell was quenched with the gradient, and the glasses in the method's own check against measurements with the direct forces. The optical permittivity is from r²SCAN in VASP.", "check_against_measurements": {"summary": "This method failed its check, against internal photoemission from one group on 12 channels and photoemission from seven groups on silicon. Between channels, a change in the insulator's conduction edge over the channel's valence edge was 0.68 eV off (root mean square), where 0.5 was allowed and predicting no change gives 0.70. A change of insulator was 0.69 eV off for electrons, against 0.64, and 0.87 for holes, against 0.92. Without silica, both were about twice as far off as predicting no change. Against internal photoemission, the conduction edges of insulators other than silica lay 0.5 eV too low on silicon, on average, and 0.5 eV too high on germanium. Barriers for holes were 0.7 eV too high on average, and Al₂O₃'s and HfO₂'s on silicon 0.9 to 2.3 eV too high. Nine of the alloy channels weren't compared, SiGe among them. The channel's gap, which the barrier for electrons subtracts, is unchecked, as are the density, the permittivity and the bonds.", "properties": {}}, "caveats": ["By our own rule, a cell is partly crystallised if its cations' strongest Bragg peak is over half a perfect crystal's. Glassy ones have 0.15 to 0.4 of it, and some lie between.", "The hybrid's gaps of these glasses can miss those of real films by about 2 eV either way. Silica's is 9.9 eV against a measured 8.9 (Afanas'ev and Stesmans, 2000)."], "quench_ps": 14.1, "partly_crystallised": false, "density_g_cm3": 4.631, "optical_permittivity_zz": 3.892, "gap_ev": {"r2scan": 3.551, "hse06": 4.593, "dielectric_dependent_pbe0": 5.421, "dielectric_dependent_pbe0_with_vibrations": 5.091}, "cations": {"Nb": {"anions_around": 5.235, "median_bond_angstrom": 1.924}, "Ta": {"anions_around": 5.091, "median_bond_angstrom": 1.928}}, "largest_force_left_ev_angstrom": 0.045, "structure_from_learned_potential": {"lattice_angstrom": [[11.898, 0.0, 0.0], [0.0, 11.898, 0.0], [0.0, 0.0, 11.898]], "sites_fractional": [["Nb", 0.8024, 0.818, 0.2701], ["Nb", 0.7514, 0.5303, 0.2283], ["Nb", 0.9134, 0.3287, 0.8774], ["O", 0.1893, 0.8413, 0.586], ["Ta", 0.3417, 0.469, 0.1348], ["O", 0.4837, 0.3299, 0.591], ["O", 0.2651, 0.0664, 0.0846], ["Nb", 0.4254, 0.9282, 0.3011], ["O", 0.5168, 0.0192, 0.3921], ["O", 0.8283, 0.991, 0.5368], ["O", 0.3663, 0.5572, 0.2552], ["O", 0.6798, 0.019, 0.8802], ["O", 0.7801, 0.3908, 0.7782], ["Nb", 0.1645, 0.763, 0.455], ["O", 0.5313, 0.6136, 0.796], ["O", 0.0497, 0.6567, 0.4792], ["O", 0.6114, 0.1075, 0.5738], ["O", 0.9749, 0.4681, 0.5196], ["O", 0.5133, 0.9052, 0.9549], ["O", 0.6032, 0.2037, 0.0342], ["O", 0.9752, 0.1283, 0.6347], ["O", 0.4812, 0.3851, 0.128], ["Nb", 0.0389, 0.4437, 0.1193], ["O", 0.3142, 0.3476, 0.7391], ["Ta", 0.1131, 0.0099, 0.2952], ["O", 0.8218, 0.2746, 0.5577], ["Ta", 0.6694, 0.0061, 0.4569], ["Ta", 0.5533, 0.5722, 0.9557], ["O", 0.8119, 0.1098, 0.0495], ["O", 0.0093, 0.0465, 0.4023], ["O", 0.6282, 0.7123, 0.9711], ["O", 0.7839, 0.8848, 0.0321], ["O", 0.8391, 0.1747, 0.8154], ["O", 0.4375, 0.9538, 0.1513], ["O", 0.819, 0.5496, 0.3725], ["Ta", 0.6648, 0.8613, 0.929], ["Ta", 0.4461, 0.6698, 0.6773], ["O", 0.982, 0.9907, 0.9349], ["O", 0.2784, 0.9631, 0.3346], ["O", 0.0135, 0.2099, 0.8995], ["Ta", 0.3469, 0.4149, 0.5889], ["O", 0.9869, 0.4397, 0.9683], ["O", 0.8987, 0.5109, 0.1648], ["O", 0.7519, 0.6943, 0.1941], ["Nb", 0.5281, 0.1976, 0.6673], ["Nb", 0.2101, 0.8444, 0.7564], ["Ta", 0.0757, 0.3867, 0.4319], ["Ta", 0.7114, 0.166, 0.9131], ["O", 0.9192, 0.8943, 0.204], ["O", 0.3938, 0.1375, 0.701], ["Nb", 0.3759, 0.9842, 0.9902], ["O", 0.5112, 0.6737, 0.5359], ["O", 0.0818, 0.4503, 0.2934], ["O", 0.5938, 0.5733, 0.3204], ["O", 0.2141, 0.3688, 0.513], ["O", 0.3369, 0.5584, 0.6615], ["Ta", 0.8913, 0.6268, 0.4963], ["Ta", 0.1945, 0.2022, 0.128], ["O", 0.2357, 0.2587, 0.9691], ["O", 0.1865, 0.1532, 0.2842], ["O", 0.6531, 0.5323, 0.0838], ["O", 0.1455, 0.7228, 0.7957], ["O", 0.6603, 0.8823, 0.5579], ["O", 0.4634, 0.7769, 0.3239], ["Nb", 0.796, 0.8713, 0.657], ["O", 0.7097, 0.3766, 0.2112], ["Nb", 0.899, 0.1383, 0.4925], ["O", 0.3931, 0.1129, 0.9088], ["O", 0.856, 0.7585, 0.4012], ["O", 0.692, 0.9172, 0.3165], ["O", 0.8835, 0.9605, 0.745], ["O", 0.0529, 0.289, 0.1278], ["O", 0.109, 0.8473, 0.3323], ["O", 0.7813, 0.3165, 0.9805], ["O", 0.7667, 0.1254, 0.4008], ["O", 0.2802, 0.8987, 0.9042], ["O", 0.6061, 0.2232, 0.7987], ["Nb", 0.9087, 0.9956, 0.0662], ["Nb", 0.8535, 0.4004, 0.6449], ["Nb", 0.0006, 0.0812, 0.7866], ["O", 0.9994, 0.2565, 0.4188], ["O", 0.7028, 0.8184, 0.7801], ["O", 0.1623, 0.1561, 0.7664], ["O", 0.1831, 0.506, 0.0946], ["O", 0.2909, 0.6865, 0.4281], ["O", 0.4078, 0.5646, 0.0162], ["O", 0.7986, 0.5454, 0.5996], ["Nb", 0.2855, 0.2161, 0.8254], ["Nb", 0.6274, 0.3544, 0.0717], ["O", 0.9834, 0.3734, 0.7323], ["Nb", 0.4636, 0.6208, 0.3806], ["O", 0.0503, 0.0503, 0.153], ["O", 0.4086, 0.4887, 0.4632], ["O", 0.8782, 0.7467, 0.6126], ["O", 0.283, 0.322, 0.1788], ["O", 0.1009, 0.9586, 0.7594], ["O", 0.374, 0.7989, 0.7158], ["O", 0.5816, 0.4212, 0.9242]]}, "structure_after_r2scan": {"lattice_angstrom": [[11.702, 0.345, -0.096], [0.345, 12.331, 0.009], [-0.096, 0.009, 11.665]], "sites_fractional": [["Nb", 0.8063, 0.8063, 0.2497], ["Nb", 0.7452, 0.5303, 0.2327], ["Nb", 0.9065, 0.3174, 0.8779], ["O", 0.1613, 0.8245, 0.6095], ["Ta", 0.3382, 0.483, 0.1321], ["O", 0.4949, 0.3388, 0.5921], ["O", 0.2749, 0.0794, 0.0857], ["Nb", 0.4358, 0.9208, 0.2944], ["O", 0.5256, 0.0089, 0.3824], ["O", 0.8371, 0.9993, 0.5326], ["O", 0.3539, 0.571, 0.2539], ["O", 0.6794, 0.0145, 0.8935], ["O", 0.7721, 0.3864, 0.7767], ["Nb", 0.156, 0.7622, 0.4679], ["O", 0.5325, 0.6078, 0.7879], ["O", 0.0562, 0.6461, 0.4697], ["O", 0.6174, 0.1111, 0.5627], ["O", 0.98, 0.4691, 0.5265], ["O", 0.5064, 0.9013, 0.9326], ["O", 0.5955, 0.2139, 0.0385], ["O", 0.9678, 0.1344, 0.6411], ["O", 0.481, 0.4001, 0.1288], ["Nb", 0.0355, 0.4454, 0.1152], ["O", 0.3126, 0.3499, 0.7344], ["Ta", 0.1217, 0.0198, 0.3041], ["O", 0.8163, 0.2874, 0.5524], ["Ta", 0.6838, 0.0107, 0.4453], ["Ta", 0.5526, 0.5762, 0.9537], ["O", 0.8063, 0.0954, 0.063], ["O", 0.0211, 0.0624, 0.4164], ["O", 0.6282, 0.7108, 0.9598], ["O", 0.7659, 0.8781, 0.052], ["O", 0.8325, 0.1691, 0.8236], ["O", 0.4517, 0.9445, 0.1416], ["O", 0.8197, 0.5456, 0.3768], ["Ta", 0.6617, 0.8572, 0.9264], ["Ta", 0.436, 0.6623, 0.6734], ["O", 0.9743, 0.9811, 0.9399], ["O", 0.2873, 0.9651, 0.3246], ["O", 0.0126, 0.1995, 0.9071], ["Ta", 0.3498, 0.4166, 0.5877], ["O", 0.9738, 0.429, 0.964], ["O", 0.896, 0.5157, 0.1612], ["O", 0.7322, 0.6876, 0.1985], ["Nb", 0.5352, 0.2012, 0.6609], ["Nb", 0.2011, 0.8365, 0.7796], ["Ta", 0.0759, 0.3846, 0.4317], ["Ta", 0.7093, 0.1547, 0.9278], ["O", 0.937, 0.8423, 0.1784], ["O", 0.3958, 0.1518, 0.6808], ["Nb", 0.3701, 0.981, 0.9892], ["O", 0.5137, 0.672, 0.5367], ["O", 0.0771, 0.4449, 0.2898], ["O", 0.5904, 0.5653, 0.3208], ["O", 0.2229, 0.3658, 0.5043], ["O", 0.3298, 0.5551, 0.6635], ["Ta", 0.8959, 0.6264, 0.4965], ["Ta", 0.2133, 0.2225, 0.126], ["O", 0.2474, 0.2635, 0.9648], ["O", 0.1823, 0.1588, 0.2757], ["O", 0.6527, 0.5328, 0.0808], ["O", 0.1228, 0.7348, 0.829], ["O", 0.6744, 0.8894, 0.5474], ["O", 0.4687, 0.7725, 0.3199], ["Nb", 0.8083, 0.8769, 0.6512], ["O", 0.7122, 0.3811, 0.2118], ["Nb", 0.898, 0.1499, 0.4917], ["O", 0.3756, 0.0935, 0.8861], ["O", 0.8558, 0.7461, 0.3888], ["O", 0.7228, 0.9298, 0.3037], ["O", 0.8963, 0.9615, 0.7413], ["O", 0.0621, 0.2929, 0.1222], ["O", 0.11, 0.8648, 0.3571], ["O", 0.7772, 0.3075, 0.986], ["O", 0.7706, 0.1332, 0.3919], ["O", 0.2702, 0.8862, 0.9311], ["O", 0.6011, 0.2123, 0.8038], ["Nb", 0.9059, 0.9755, 0.0733], ["Nb", 0.8488, 0.4062, 0.6444], ["Nb", 0.0, 0.0805, 0.7899], ["O", 0.9977, 0.2627, 0.4238], ["O", 0.717, 0.8285, 0.777], ["O", 0.1567, 0.1704, 0.7567], ["O", 0.1747, 0.5101, 0.0853], ["O", 0.2979, 0.702, 0.4461], ["O", 0.4046, 0.5756, 0.0145], ["O", 0.8047, 0.5559, 0.6083], ["Nb", 0.2849, 0.217, 0.8129], ["Nb", 0.6283, 0.3587, 0.0684], ["O", 0.9786, 0.3605, 0.7335], ["Nb", 0.4595, 0.6223, 0.3825], ["O", 0.0332, 0.0239, 0.1712], ["O", 0.4066, 0.4963, 0.4621], ["O", 0.8901, 0.7511, 0.6061], ["O", 0.2922, 0.3365, 0.1845], ["O", 0.1186, 0.9743, 0.7732], ["O", 0.36, 0.7851, 0.7281], ["O", 0.5781, 0.4268, 0.9209]]}, "run_times": ["r²SCAN and HSE06 on the channel's crystal in our DFT code (8 atoms): 26 s on 16 vCPUs (Intel Xeon).", "melt and quench of the insulator on the channel with PET-MAD, 10 runs (209 atoms): 807 to 1,215 s each on 16 vCPUs (AMD EPYC).", "r²SCAN relaxation of the stack in our DFT code, 10 runs (209 atoms): 118 to 696 s each on 16 vCPUs (AMD EPYC, Intel Xeon).", "melt, quench and vibrations of the glass with PET-MAD, on its energy's gradient, 6 runs (98 atoms): 3,064 to 4,422 s each on 4 vCPUs (AMD EPYC).", "r²SCAN relaxation of the glass in our DFT code, 6 runs (98 atoms): 240 to 503 s each on 16 vCPUs (AMD EPYC, Intel Xeon).", "levels of the glass in our DFT code, once with HSE06 and twice with dielectric-dependent PBE0, 6 runs (98 atoms): 241 to 470 s each on 16 vCPUs (AMD EPYC, Intel Xeon)."]}